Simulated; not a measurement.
{"formula": "Ce5Si3", "space_group": "P6_3/mcm", "property": "magnetic moments under pressure", "method": {"name": "r²SCAN, from cells of slightly less and more volume with the shape and atoms relaxed, at 0 K", "program": "dft", "known_error": "In our tests of r²SCAN on three strongly magnetic metals, the net moment's fall with pressure was within 12% of the measured one in two of them, but three times too small in YFe₂, and in 29 crystals whose d ln m/d ln V was 1 or more, another meta-GGA found no magnetic order in half, and typically differed by a factor of two in the rest."}, "notes": ["The remaining notes are on the crystal's structure and ground state.", "A real form can lie above another if it is made at high pressure or temperature. DFT can also misrank two forms, as r²SCAN puts rutile above anatase, and hcp Co above bcc.", "r²SCAN leaves the 4f electron of trivalent Ce at the Fermi level, which can make an insulator a metal. A partly filled 4f shell has several states in r²SCAN, and a calculation can end in one that is up to 0.1 eV per atom above the lowest.", "r²SCAN can give a metal moments that are too large, or that the real one lacks, and can choose the wrong order."], "caution": "Some of these results are doubtful; see the notes after them.", "values": {"log_moment_slope_with_log_volume": null, "hydrostatic_bulk_modulus_GPa": null}, "structure": {"cell": {"a": 8.953, "c": 6.308}, "sites": [["Ce", "4d", "1/3", "2/3", 0], ["Ce", "6g", 0.2761, 0, 0.25], ["Si", "6g", 0.6258, 0, 0.25]], "relaxed_in": "r²SCAN", "starting_structure": "a calculated one from the Materials Project"}, "ground_state": {"method": "r²SCAN", "program": "dft", "energy_above_hull_meV_per_atom": 30, "magnetic_order": "ferromagnetic"}, "notes_on_the_results": {"notes": ["Under pressure the cell's shape doesn't follow smoothly, so the numbers that follow may be far off, and don't count as results. With 2% less and more volume (steps of 0.02 in ln V), and the shape and atoms relaxed, in the same magnetic order, the pressure changes by +1.06 and −1.00 GPa, which is a bulk modulus of 51.3 GPa. Each 1% of volume changes a by 0.31% and c by 0.38%. The integral of the spin density's size, which is 1.06 μB per atom, changes by −0.99% when squeezed and by +0.85% when stretched, so d ln m/d ln V is 0.46. The net moment changes by −0.057 and +0.046 μB per formula unit.", "Its elastic constants didn't settle whether the structure is mechanically stable, and these results are for it with its symmetry kept.", "The remaining notes are on the crystal's structure and ground state.", "The crystal lies 30 meV per atom above another structure of this formula, one from the Materials Project in space group I4/mcm."]}, "run_times": {"this_property": ["r²SCAN relaxation in a fixed cell, 7 runs (16 atoms, 288 k-points, spin-polarised): from 2.5 min (1 step) to 5.6 min (4 steps) on 16 vCPUs (AMD EPYC), summing to 28 min."]}}